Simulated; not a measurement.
{"formula": "Tl5InO4", "space_group": "C2/m", "property": "relaxed structure and formation energy", "method": {"name": "r²SCAN+rVV10", "program": "our DFT code", "known_error": "On layered crystals in our tests, it missed measured formation enthalpies by 0.08 eV per atom and volumes by 1.9% on average. Its competing phases and elements may have used any of our builds. Put on one zero, their energies agreed within 0.13 meV per atom in nine of ten, but about one magnetic run in fifty ended in another state."}, "notes": ["A learned potential took the relaxation's first steps, and DFT finished it. No distortion of lower symmetry was looked for, except any that an order of spins or orbitals brings, so the crystal may be unstable against one.", "The values with spin–orbit coupling rest on a further run, with no atom moved. All the others leave it out. In our tests on six compounds, our DFT code and VASP differed by 0.01 eV per atom on average in the coupling's effect on the formation energy.", "The hull is built from a list of measured and predicted phases of these elements, in the same method. Most of those were relaxed by a learned potential and then loosely by DFT, which in a few left the potential's cell as it was.", "Without spin–orbit coupling, which lowers free atoms of Tl, Pb, Bi and Po, the cohesive energy is too high.", "A label such as Tl1 counts that element's sites, in the structure's order.", "The formation energy is relative to hcp Tl, fcc In and O₂ molecules.", "Our list of phases has no other structure of this formula, so none was compared.", "The gap of an oxide of Zn, Cd, In or tetravalent Sn in r²SCAN+rVV10 is often half the real one."], "caution": "Some of these results are doubtful; see the notes after them.", "structure": {"cell": {"a": 16.107, "b": 3.368, "c": 7.508, "beta": 102.33}, "sites": [["Tl", "2a", 0, 0, 0], ["Tl", "4i", 0.3363, 0, 0.2], ["Tl", "4i", 0.3458, 0, 0.6762], ["In", "2c", 0, 0, 0.5], ["O", "4i", 0.1382, 0, 0.5484], ["O", "4i", 0.4948, 0, 0.3041]], "relaxed_in": "r²SCAN+rVV10", "before_relaxation": {"source": "a calculated one from the Alexandria database", "space_group": "C2/m", "cell": {"a": 16.969, "b": 3.456, "c": 7.675, "beta": 101.06}, "sites": [["Tl", "2a", 0, 0, 0], ["Tl", "4i", 0.3434, 0, 0.2094], ["Tl", "4i", 0.3504, 0, 0.6756], ["In", "2c", 0, 0, 0.5], ["O", "4i", 0.1321, 0, 0.5465], ["O", "4i", 0.4968, 0, 0.3048]]}}, "values": {"formation_energy_eV_per_atom": -0.971, "energy_above_hull_meV_per_atom": 22, "cohesive_energy_eV_per_atom": 3.55, "band_gap_eV": 0.49, "gap_is_direct": false, "least_direct_gap_eV": 1.05, "density_g_per_cm3": 10.02, "volume_Å3_per_atom": 19.9, "magnetic_order": "none", "formation_energy_with_spin_orbit_eV_per_atom": -0.91, "band_gap_with_spin_orbit_eV": 0.42, "least_direct_gap_with_spin_orbit_eV": 0.94, "dimensions_of_bonding": 2, "is_polar": false, "nearest_neighbours_Å": {"In–O": 2.18, "Tl–O": 2.44}, "neighbours": {"Tl1": "4 O at 2.85 Å and 10 Tl (2 at 3.37, 4 at 3.51 and 4 at 3.71 Å)", "Tl2": "3 O at 2.50 Å, 7 Tl at 3.37 to 3.71 Å and 2 In at 3.51 Å", "Tl3": "3 O (2 at 2.44 and 1 at 2.54 Å), 5 Tl (2 at 3.37, 2 at 3.51 and 1 at 3.55 Å) and 2 In at 3.49 Å", "In": "6 O (2 at 2.18 and 4 at 2.23 Å) [InO₆ octahedron, angles 82 to 98°]", "O1": "1 In at 2.18 Å and 4 Tl (2 at 2.44 and 2 at 2.50 Å)", "O2": "2 In at 2.23 Å (98° apart) and 4 Tl (1 at 2.50, 1 at 2.54 and 2 at 2.85 Å)"}, "shortest_distances_of_other_pairs_Å": {"In–In": 3.37}, "lowest_mixture_of_other_formulas": [{"formula": "Tl3InO3", "space_group": "P2_1/m", "share_of_atoms": 0.7, "formation_energy_eV_per_atom": -1.128, "structure_is_from": "Alexandria"}, {"formula": "Tl2O", "space_group": "R-3m", "share_of_atoms": 0.3, "formation_energy_eV_per_atom": -0.68, "structure_is_from": "the Materials Project"}], "energy_above_that_mixture_meV_per_atom": 22}, "notes_on_the_results": {"notes": ["With a gap as narrow as this crystal's, r²SCAN+rVV10 can put the wrong valley lowest, as it does in Ge.", "Through its 4 O, Tl1 shares edges with 2 Tl and 2 In, and corners with 8 Tl (Tl–O–Tl 81 to 87°) and 4 In. Through their 3 O, Tl2 and Tl3 each share edges with 1 Tl and 2 In, and corners with 7 Tl (Tl–O–Tl 81 to 166°). Through its 6 O, In shares edges with 10 Tl and 2 In, and corners with 4 Tl.", "The strongest bonds, judged by their lengths, form layers, and the shortest contact between those is Tl–O at 3.28 Å.", "No moments survive from a start with parallel spins.", "The band gap is indirect, from a point near k = (0.19, 0.46, −0.47) to the zone-boundary point k = (1, 0, 0). The least direct gap lies at a point near k = (0.29, 0.45, −0.14). Here k is in the reciprocal axes of the conventional cell."]}, "run_times": {"relaxation_and_ground_state": ["The learned potential PET-MAD, first guess at the structure, which DFT may not use (10 atoms): 15 s on 4 vCPUs (AMD EPYC).", "Our DFT code, r²SCAN+rVV10 single point, 2 runs (10 atoms): 7 s (80 k-points) and 15 s (60 k-points, spin-polarised) on 4 vCPUs (Intel Xeon).", "Our DFT code, r²SCAN+rVV10 relaxation, 2 runs (10 atoms): 4 s (192 k-points, 2 steps) and 9 s (96 k-points, 9 steps) on 16 vCPUs (AMD EPYC).", "Our DFT code, r²SCAN+rVV10 single point with band energies, 2 runs (10 atoms, 135 k-points): 6 s (bands at 35 k-points) and 9 s (bands at 204 k-points) on 16 vCPUs (Intel Xeon).", "Our DFT code, r²SCAN+rVV10 single point with band energies (10 atoms, 135 k-points, bands at 15 k-points): 12 s on 4 vCPUs (Intel Xeon).", "Our DFT code, r²SCAN+rVV10+SOC single point with band energies (10 atoms, 80 k-points, bands at 13 k-points): 11 s on 16 vCPUs (Intel Xeon).", "Together these used 14 vCPU-minutes."]}}